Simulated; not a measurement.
{"formula": "In5Br3Cl2", "space_group": "C2/m", "property": "Bader charges", "method": {"name": "r²SCAN+rVV10, with Bader's analysis of the density", "program": "our DFT code", "known_error": "In our tests on over 100 crystals, our DFT code's and VASP's mean charges of an element differed by 0.01 e in the median, and by about 0.3 e at most, in perchlorates, where our DFT code's match a calculation with all the electrons."}, "notes": ["A Bader charge is not an oxidation state: in a salt it's usually smaller, and in an alloy it also counts how the atoms share the space.", "Our own script averages the atoms' charges, and gives any maximum of the density on a bond between two like atoms of a non-metal or metalloid to those atoms.", "The remaining notes are on the crystal's structure and ground state.", "The gap of a halide in r²SCAN+rVV10 is typically 25 to 35% too narrow, by our tests."], "caution": "The crystal's structure or ground state is in some doubt; see the notes after the results.", "values": {"mean_charges_e": {"In": 0.74, "Br": -0.71, "Cl": -0.78}, "mean_basin_volumes_Å3": {"In": 27.1, "Br": 32.4, "Cl": 28.6}}, "structure": {"cell": {"a": 16.343, "b": 5.487, "c": 6.724, "beta": 105.99}, "sites": [["In", "2a", 0, 0, 0], ["In", "4i", 0.1997, 0, 0.8008], ["In", "4i", 0.4071, 0, 0.6264], ["Br", "2c", 0, 0, 0.5], ["Br", "4i", 0.2019, 0, 0.2979], ["Cl", "4i", 0.4026, 0, 0.0914]], "relaxed_in": "r²SCAN+rVV10", "starting_structure": "a calculated one from the Alexandria database"}, "ground_state": {"method": "r²SCAN+rVV10", "program": "our DFT code", "energy_above_hull_meV_per_atom": 56, "magnetic_order": "none"}, "notes_on_the_results": {"notes": ["The remaining notes are on the crystal's structure and ground state.", "The crystal's relaxation moved far from the starting structure."]}, "run_times": {"this_property": ["Our DFT code, r²SCAN+rVV10 single point with Bader charges (10 atoms, 147 k-points): 10 s on 16 vCPUs (Intel Xeon)."]}}